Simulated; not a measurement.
{"title": "Alkene elimination, on α-cristobalite SiO₂(101) with 4.9 single silanols per nm²: first Sb(OEt)₃ binds at O–H and loses OEt as EtOH; and in this step the grafted group's OEt loses an alkene", "sort": "alkene elimination", "process": "Steps of this sort occur in a precursor's thermal decomposition, as in chemical vapour deposition. These molecules and this surface are one of many combinations that were calculated for comparison, and need not be a working process.", "equation": "O–Sb(OEt)₂* → O–Sb(OH)(OEt)* + CH₂=CH₂", "notation": "A star marks what is bound to the surface. The atoms before a grafted atom count the surface's hydrogens that its ligands have taken, and it may be bonded to more. OEt is ethoxo.", "surface": "α-cristobalite SiO₂(101) with 4.9 single silanols per nm², carrying the product of O–H* + Sb(OEt)₃ → O–Sb(OEt)₂* + EtOH. Its Sb atom is bonded to one O of the face's own", "molecules": ["Sb(OEt)₃, triethoxoantimony"], "series": [{"series": "on α-cristobalite SiO₂(101) with 4.9 single silanols per nm²: first M(OEt)₃ binds at O–H and loses OEt as EtOH; and in this step the grafted group's OEt loses an alkene", "what_changes": "the central atom M", "here": "Sb"}], "method": {"slab": "The slab was cut from the bulk crystal, with two sheets of tetrahedra. Its lowest layers are held at the bulk's places, and their cut bonds are capped with H. Its top was annealed with the learned potential PET-MAD-S 1.6, and r²SCAN+rVV10 then chose among several forms. The cell has r²SCAN+rVV10's own lattice constants. For this record DFT relaxed all but the 40 held atoms of the slab's 128 (Si₃₂SbC₄H₂₅O₆₆), in a periodic cell of 12.86 by 12.86 Å at 99° (1.63 nm²) that is 25 Å high.", "dft": "Plane-wave PAW DFT in our DFT code, with a cutoff of 540 eV (around which the plane waves fade out), the Γ point alone, Gaussian smearing of 0.01 eV and a dipole correction. Each gas is one molecule in a box, at the same cutoff. Structures were converged on r²SCAN+rVV10's own forces, to 0.03 eV/Å unless a doubt says otherwise, by our optimiser, in which a learned potential only chooses the next point. Each energy is then a single point with a search for lower electronic states, magnetic ones included. The values in HSE06-D3(BJ), rev-vdW-DF2, RPBE and ωB97M-V are such single points on r²SCAN+rVV10's structures, and not those methods' own minima or saddles. RPBE has no dispersion term, so can put a state that dispersion binds, as it does a large adsorbed molecule, far too high.", "search": "Paths were searched with the potential PET-MAD (PET-MAD-S 1.6, learned from r²SCAN without spin), with D3(BJ) added. From 4 choices of reacting atoms it relaxed 209 poses with the bonds half made, tried to climb from 32 of them to saddles, and drove the bonds from 20 other starts, and found 45 paths, repeats included. The choices were of these sorts: through a ring of four atoms; with the hydrogen passed on by an OH bonded to one Si. A second learned potential made 169 further searches for saddles. 7 of the lowest paths were then tried in DFT. The record gives one that runs downhill from the gas if there is one, and otherwise the lowest, preferring those without side reactions. Each saddle has a negative curvature in DFT, and was followed down on both sides. A lower path, or another reaction altogether, may exist.", "zero_point_terms": "They are harmonic, from the vibrations of 12 atoms at and around the reacting bonds, with all the others held. Each is for r²SCAN+rVV10's own states, and needn't suit a method whose value is between others.", "warnings": "The optimiser's points go through the program's interface for dynamics, which can warn of a trajectory's energy whenever the search jumps to an unrelated structure. A real change of electronic state at a given structure shows against its single point, and is then listed as a doubt."}, "known_errors": ["This sort of step hasn't been checked against measurements. Where 17 of our saddles' energies from the gas were set against experiments, mostly for small molecules on silicon and metals, r²SCAN+rVV10 was off by 0.38 eV on average (70% of their mean size), and too low in 16. On the same structures the error was 0.30 eV (55%) in rev-vdW-DF2, 0.28 eV (51%) in RPBE.", "In 97 random steps of this kind, searched with one potential, a second search with twice the tries found a path more than 0.1 eV lower, or one with no barrier, in 16, where barriers averaged 0.9 eV. Three slower ones hadn't ended, and neither search can find a mechanism that wasn't among its routes.", "On our structures, mostly of non-metals, VASP's single points repeated 133 of r²SCAN+rVV10's barriers to 0.008 eV on average (1% of their mean size), and 159 reaction energies to 0.012 eV (1%). A finer k-mesh moved such values by under 0.01 eV on average (under 1%), and by 0.17 eV at most.", "Energies are electronic ones, extrapolated to no smearing, with no zero-point, thermal or entropy terms and no spin–orbit coupling. They hold for this slab and coverage, and the slab's size wasn't varied for this case."], "reacting_bonds": {"site_and_mechanism": "with the hydrogen passed on by an OH bonded to one Si", "bonds_to_form": ["O105–H116", "O115–H109"], "bonds_to_break": ["O115–C114", "C113–H116", "O105–H109"]}, "outcome": "One saddle was found on the path.", "values": [{"quantity": "barrier", "definition": "The energy of the saddle less that of the surface before the step.", "eV": {"r²SCAN+rVV10": 2.17, "HSE06-D3(BJ)": 2.38, "rev-vdW-DF2": 2.02, "RPBE": 2.02, "ωB97M-V": 2.49}, "agreement": "The slab's 4 methods with dispersion span 0.47 eV, or 22% of r²SCAN+rVV10's value.", "zero_point_term_to_add_eV": {"r²SCAN+rVV10": -0.19}}, {"quantity": "reverse barrier", "definition": "The energy of the saddle less that of the path's end.", "eV": {"r²SCAN+rVV10": 1.27, "HSE06-D3(BJ)": 1.51, "rev-vdW-DF2": 1.19, "RPBE": 1.49, "ωB97M-V": 1.68}, "agreement": "The slab's 4 methods with dispersion span 0.49 eV, or 39% of r²SCAN+rVV10's value.", "zero_point_term_to_add_eV": {"r²SCAN+rVV10": -0.07}}, {"quantity": "reaction energy", "definition": "The energy of the products apart less that of the surface before the step. It's negative where the step releases energy. The surface after was relaxed from this path's end, and may not be in its lowest form.", "eV": {"r²SCAN+rVV10": 1.29, "HSE06-D3(BJ)": 1.29, "rev-vdW-DF2": 1.2, "RPBE": 0.54, "ωB97M-V": 1.2}, "agreement": "The slab's 4 methods with dispersion agree on the sign, and span 0.09 eV, or 7% of r²SCAN+rVV10's value. RPBE, without dispersion, has the same sign as r²SCAN+rVV10.", "zero_point_term_to_add_eV": {"r²SCAN+rVV10": -0.16}}, {"quantity": "reaction energy to the lowest product found", "definition": "The same equation's energy, to the lowest product of a separate search over sites and conformers, which a learned potential proposed and DFT relaxed. No path to that product was calculated. This case's series take this value. Its route or site, before it relaxed: with the hydrogen passed on by an OH bonded to one Si. In it O105 is bonded to H124 and Si82; H109 is bonded to O123; O123 is bonded to H109 and Sb112; H124 is bonded to O105.", "eV": {"r²SCAN+rVV10": 0.88, "HSE06-D3(BJ)": 0.93, "rev-vdW-DF2": 0.82, "RPBE": 0.23, "ωB97M-V": 0.87}, "agreement": "The slab's 4 methods with dispersion agree on the sign, and span 0.11 eV, or 13% of r²SCAN+rVV10's value. RPBE, without dispersion, has the same sign as r²SCAN+rVV10."}, {"quantity": "reaction energy before anything leaves", "definition": "The energy of the path's end less that of the surface before the step.", "eV": {"r²SCAN+rVV10": 0.9, "HSE06-D3(BJ)": 0.87, "rev-vdW-DF2": 0.83, "RPBE": 0.53, "ωB97M-V": 0.8}, "agreement": "The slab's 4 methods with dispersion agree on the sign, and span 0.10 eV, or 11% of r²SCAN+rVV10's value. RPBE, without dispersion, has the same sign as r²SCAN+rVV10.", "zero_point_term_to_add_eV": {"r²SCAN+rVV10": -0.11}}, {"quantity": "desorption energy of what leaves", "definition": "The energy of the products apart less that of the path's end. It includes the surface's relaxation afterwards, and no barrier to it was searched for.", "eV": {"r²SCAN+rVV10": 0.39, "HSE06-D3(BJ)": 0.42, "rev-vdW-DF2": 0.37, "RPBE": 0.01, "ωB97M-V": 0.39}, "agreement": "The slab's 4 methods with dispersion agree on the sign, and span 0.05 eV, or 13% of r²SCAN+rVV10's value.", "zero_point_term_to_add_eV": {"r²SCAN+rVV10": -0.05}}], "rate_constants": {"about": "log₁₀ of rates in s⁻¹ over one saddle at one site, by harmonic transition-state theory. Each takes its method's energies, and r²SCAN+rVV10's quantum vibrations of the atoms that the zero-point terms cover, with those under 50 cm⁻¹ raised to that. The spread is that of the methods with dispersion. It isn't the whole error, since tunnelling, other paths, anharmonic motion and the other atoms' entropy are left out. None is given where a barrier is too low for the theory, or from a molecule that the method binds by under 3kT. They haven't been checked against measurements, and aren't rates of growth or etching.", "tables": [{"of": "From the surface before the step over the saddle.", "rates": [{"celsius": 100, "log10_per_second": {"r²SCAN+rVV10": -14.1, "HSE06-D3(BJ)": -17.0, "rev-vdW-DF2": -12.2, "RPBE": -12.1, "ωB97M-V": -18.4}, "spread_in_decades": 6.2}, {"celsius": 200, "log10_per_second": {"r²SCAN+rVV10": -8.4, "HSE06-D3(BJ)": -10.7, "rev-vdW-DF2": -6.9, "RPBE": -6.8, "ωB97M-V": -11.8}, "spread_in_decades": 4.9}, {"celsius": 300, "log10_per_second": {"r²SCAN+rVV10": -4.6, "HSE06-D3(BJ)": -6.5, "rev-vdW-DF2": -3.4, "RPBE": -3.4, "ωB97M-V": -7.5}, "spread_in_decades": 4.1}, {"celsius": 400, "log10_per_second": {"r²SCAN+rVV10": -2.0, "HSE06-D3(BJ)": -3.6, "rev-vdW-DF2": -0.9, "RPBE": -0.9, "ωB97M-V": -4.4}, "spread_in_decades": 3.5}]}, {"of": "Backwards from the path's end over the saddle. The molecule can desorb instead, so this doesn't rank gases by how readily they react.", "rates": [{"celsius": 100, "log10_per_second": {"r²SCAN+rVV10": -5.0, "HSE06-D3(BJ)": -8.2, "rev-vdW-DF2": -3.9, "RPBE": null, "ωB97M-V": -10.5}, "spread_in_decades": 6.6}, {"celsius": 200, "log10_per_second": {"r²SCAN+rVV10": -1.7, "HSE06-D3(BJ)": -4.2, "rev-vdW-DF2": -0.8, "RPBE": null, "ωB97M-V": -6.1}, "spread_in_decades": 5.3}, {"celsius": 300, "log10_per_second": {"r²SCAN+rVV10": 0.4, "HSE06-D3(BJ)": -1.7, "rev-vdW-DF2": 1.1, "RPBE": null, "ωB97M-V": -3.2}, "spread_in_decades": 4.3}, {"celsius": 400, "log10_per_second": {"r²SCAN+rVV10": 1.9, "HSE06-D3(BJ)": 0.1, "rev-vdW-DF2": 2.5, "RPBE": null, "ωB97M-V": -1.2}, "spread_in_decades": 3.7}]}]}, "states": {"about": "All of these are r²SCAN+rVV10's, unless a key names another method. An atom's number is its place in the cell, and a bonded neighbour is any atom within about 1.3 times the sum of the covalent radii, which at a saddle can be a mere contact. Energies count from the surface before the step, with any arriving gas far away. An imaginary wavenumber is from DFT's curvature along a direction that the optimiser's model gave, so its size is a lower limit. Stiff vibrations are the harmonic ones above 1300 cm⁻¹, of the atoms around the reacting bonds alone. A slab's gap and edges are those of the whole thin slab at its k-points, surface states and underside included, so they aren't the material's own. Where a molecule has no bound empty level, its LUMO is a state of its box. The dipole is the whole cell's, and is positive where its positive end is on top.", "in_order": [{"state": "the surface before the step", "is": "a minimum", "energy_eV": 0.0, "lengths_Å": {"O105–H116": 3.52, "O115–H109": 1.66, "O115–C114": 1.44, "C113–H116": 1.09, "O105–H109": 0.99}, "bonded_neighbours_Å": {"O105": "H109 0.99, Si82 1.61", "H109": "O105 0.99", "C113": "H117 1.09, H116 1.09, H118 1.09, C114 1.51", "C114": "H119 1.10, H120 1.10, O115 1.44, C113 1.51", "O115": "C114 1.44, Sb112 1.98", "H116": "C113 1.09"}, "bader_charges_e": {"O105": -1.51, "H109": 0.66, "C113": 0.04, "C114": 0.53, "O115": -1.19, "H116": 0.01}, "gap_eV": {"r²SCAN+rVV10": 5.04, "HSE06-D3(BJ)": 6.09}, "band_edges_from_the_vacuum_eV": {"r²SCAN+rVV10": {"highest_filled": -6.73, "lowest_empty": -1.69}, "HSE06-D3(BJ)": {"highest_filled": -7.54, "lowest_empty": -1.44}}, "dipole_e_Å": 0.18}, {"state": "the path's start", "is": "a minimum", "energy_eV": 0.0, "lengths_Å": {"O105–H116": 2.86, "O115–H109": 1.66, "O115–C114": 1.44, "C113–H116": 1.09, "O105–H109": 0.99}}, {"state": "the saddle", "is": "a saddle", "energy_eV": 2.17, "lengths_Å": {"O105–H116": 1.32, "O115–H109": 1.01, "O115–C114": 2.0, "C113–H116": 1.29, "O105–H109": 1.59}, "angles_deg": {"C113–H116–O105": 169, "H109–O105–H116": 78, "C114–O115–H109": 99, "O105–H109–O115": 159}, "imaginary_wavenumber_per_cm": 912, "bonded_neighbours_Å": {"O105": "Si82 1.60", "H109": "O115 1.01", "C113": "H118 1.09, H117 1.09, H116 1.29, C114 1.40", "C114": "H119 1.08, H120 1.08, C113 1.40", "O115": "H109 1.01, Sb112 1.99", "H116": "C113 1.29"}, "bader_charges_e": {"O105": -1.49, "H109": 0.65, "C113": -0.14, "C114": 0.1, "O115": -1.17, "H116": 0.42}, "gap_eV": {"r²SCAN+rVV10": 4.14, "HSE06-D3(BJ)": 5.05}, "dipole_e_Å": 0.43}, {"state": "the path's end", "is": "a minimum", "energy_eV": 0.9, "lengths_Å": {"O105–H116": 0.97, "O115–H109": 0.97, "O115–C114": 4.51, "C113–H116": 2.45, "O105–H109": 1.88}, "bonded_neighbours_Å": {"O105": "H116 0.97, Si82 1.63", "H109": "O115 0.97", "C113": "H117 1.08, H118 1.08, C114 1.33", "C114": "H120 1.08, H119 1.08, C113 1.33", "O115": "H109 0.97, Sb112 1.93", "H116": "O105 0.97"}, "bader_charges_e": {"O105": -1.46, "H109": 0.62, "C113": -0.05, "C114": -0.06, "O115": -1.24, "H116": 0.61}, "gap_eV": {"r²SCAN+rVV10": 5.09, "HSE06-D3(BJ)": 6.15}, "dipole_e_Å": -0.05}, {"state": "the surface after the step", "is": "a minimum", "lengths_Å": {"O105–H116": 0.96, "O115–H109": 0.97, "O105–H109": 1.91}, "stiff_vibrations_per_cm": [3647, 3840], "bonded_neighbours_Å": {"O105": "H116 0.96, Si82 1.64", "H109": "O115 0.97", "O115": "H109 0.97, Sb112 1.94", "H116": "O105 0.96"}, "bader_charges_e": {"O105": -1.43, "H109": 0.61, "O115": -1.24, "H116": 0.62}, "gap_eV": {"r²SCAN+rVV10": 5.12, "HSE06-D3(BJ)": 6.16}, "band_edges_from_the_vacuum_eV": {"r²SCAN+rVV10": {"highest_filled": -6.79, "lowest_empty": -1.67}, "HSE06-D3(BJ)": {"highest_filled": -7.6, "lowest_empty": -1.44}}, "dipole_e_Å": -0.08}, {"state": "the leaving gas", "is": "a molecule of C₂H₄", "stiff_vibrations_per_cm": [1384, 1472, 1685, 3125, 3139, 3196, 3226], "bonded_neighbours_Å": {"C113": "H118 1.08, H117 1.08, C114 1.32", "C114": "H120 1.08, H119 1.08, C113 1.32"}, "bader_charges_e": {"C113": -0.03, "C114": -0.03}, "homo_lumo_gap_eV": {"r²SCAN+rVV10": 6.24, "HSE06-D3(BJ)": 7.1}}]}, "structures": {"about": "Positions in Å of the reacting groups and the atoms that hold them, with the vacuum along +z. The slab is periodic in its plane, so two bonded atoms may be printed a cell apart. The minima and saddles are r²SCAN+rVV10's.", "the path's start": "Si82 3.33 2.78 12.79; O105 2.94 2.14 14.22; H109 3.55 1.51 14.68; Sb112 4.22 -1.51 15.57; C113 6.12 2.27 15.58; C114 5.63 1.01 16.25; O115 4.54 0.45 15.49; H116 5.33 3.02 15.54; H117 6.96 2.68 16.14; H118 6.45 2.07 14.56; H119 6.44 0.28 16.31; H120 5.28 1.22 17.26", "the saddle": "Si82 3.33 2.78 12.80; O105 3.01 2.06 14.19; H109 3.98 0.96 14.81; Sb112 4.26 -1.47 15.58; C113 3.57 2.84 16.61; C114 4.28 1.71 17.04; O115 4.57 0.50 15.48; H116 3.26 2.57 15.38; H117 2.57 2.96 17.02; H118 4.14 3.76 16.50; H119 5.36 1.75 17.15; H120 3.78 0.93 17.60", "the path's end": "Si82 3.39 2.76 12.78; O105 3.13 2.13 14.27; H109 3.88 0.72 15.27; Sb112 3.96 -1.71 15.66; C113 2.80 5.19 15.44; C114 3.81 4.66 16.11; O115 4.23 0.17 15.99; H116 3.14 2.81 14.96; H117 1.82 5.32 15.89; H118 2.90 5.52 14.41; H119 4.79 4.55 15.66; H120 3.72 4.35 17.15"}, "run_times": ["search for the lowest product with the learned potential PET-MAD and D3(BJ), 2 runs (128 to 137 atoms): 944 to 1,193 s each on 16 vCPUs (AMD EPYC).", "first guesses at the step's saddles with the learned potential PET-MAD and D3(BJ), 2 runs (128 to 137 atoms): 549 to 669 s each on 16 vCPUs (AMD EPYC).", "relaxations with a learned potential, and not DFT, 2 runs (122 to 128 atoms): 26 to 48 s each on one shared H100.", "checks of the proposed structures with the learned potential PET-MAD and D3(BJ), 3 runs (128 to 137 atoms): 57 to 150 s each on 8 vCPUs (AMD EPYC, Intel Xeon).", "r²SCAN+rVV10 relaxation in our DFT code, with the learned potential PET-MAD choosing the steps, 11 runs (112 to 128 atoms): 32 to 98 s each on 16 vCPUs (AMD EPYC, Intel Xeon).", "r²SCAN+rVV10 single point in our DFT code, with a search for lower electronic states, 14 runs (112 to 128 atoms): 43 to 172 s each on 16 vCPUs (AMD EPYC, Intel Xeon, Intel Xeon 6975P-C).", "r²SCAN+rVV10 relaxation of a molecule in our DFT code, with the learned potential PET-MAD choosing the steps (25 atoms): 63 s on 16 vCPUs (Intel Xeon).", "r²SCAN+rVV10 single point of a molecule in our DFT code, with a search for lower electronic states (25 atoms): 55 s on 16 vCPUs (Intel Xeon Platinum 8488C).", "search for the step's paths with the learned potential PET-MAD and D3(BJ) (128 atoms): 5,148 s on 16 vCPUs (AMD EPYC).", "searches for saddles and their ends with a learned potential, and not DFT, 3 runs (128 atoms): 30 to 155 s each on one shared H100.", "turning groups about their bonds, with no energies: 4 s on 4 vCPUs (AMD EPYC).", "r²SCAN+rVV10 search for saddles and their ends in our DFT code, with the learned potential PET-MAD choosing the steps (128 atoms): 1,229 s on 16 vCPUs (AMD EPYC).", "r²SCAN+rVV10 relaxation of a molecule in our DFT code, with the learned potential PET-MAD choosing the steps (6 atoms): 32 s on 8 vCPUs (AMD EPYC).", "r²SCAN+rVV10 single point of a molecule in our DFT code, with a search for lower electronic states (6 atoms): 31 s on 8 vCPUs (AMD EPYC 9755).", "rev-vdW-DF2 single point in our DFT code, with a search for lower electronic states, 2 runs (122 to 128 atoms): 45 to 63 s each on 16 vCPUs (AMD EPYC, Intel Xeon).", "RPBE single point in our DFT code, with a search for lower electronic states, 2 runs (122 to 128 atoms): 28 to 107 s each on 16 vCPUs (AMD EPYC, Intel Xeon).", "HSE06-D3(BJ) single point in our DFT code, with a search for lower electronic states, 2 runs (122 to 128 atoms): 17 to 22 s each on one H100.", "ωB97M-V single point in our DFT code, with a search for lower electronic states (122 atoms): 28 s on one H100.", "rev-vdW-DF2 single point of a molecule in our DFT code, with a search for lower electronic states (6 atoms): 17 s on 8 vCPUs (Intel Xeon).", "RPBE single point of a molecule in our DFT code, with a search for lower electronic states (6 atoms): 8 s on 8 vCPUs (AMD EPYC 9755).", "HSE06-D3(BJ) single point of a molecule in our DFT code, with a search for lower electronic states (6 atoms): 16 s on 8 vCPUs (Intel Xeon).", "ωB97M-V single point of a molecule in our DFT code, with a search for lower electronic states (6 atoms): 60 s on 8 vCPUs (AMD EPYC 9755).", "ωB97M-V single point in our DFT code, with a search for lower electronic states (128 atoms): 1,250 s on 16 vCPUs (Intel Xeon).", "rev-vdW-DF2 single points on 3 structures in our DFT code, with a search for lower electronic states (128 atoms): 297 s on 16 vCPUs (Intel Xeon).", "RPBE single points on 3 structures in our DFT code, with a search for lower electronic states (128 atoms): 129 s on 16 vCPUs (Intel Xeon 6975P-C).", "HSE06-D3(BJ) single points on 3 structures in our DFT code, with a search for lower electronic states (128 atoms): 40 s on one H100.", "ωB97M-V single points on 3 structures in our DFT code, with a search for lower electronic states (128 atoms): 85 s on one H100.", "r²SCAN+rVV10 force constants by finite differences in our DFT code, 4 runs (122 to 128 atoms): 611 to 1,093 s each on 16 vCPUs (Intel Xeon, Intel Xeon 6975P-C).", "r²SCAN+rVV10 force constants by finite differences in our DFT code (6 atoms): 152 s on 8 vCPUs (AMD EPYC 9755)."]}